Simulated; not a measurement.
{"series": "Core levels after adsorption of AlMe2Cl on the bare nonpolar faces of hexagonal semiconductors", "what_changes": "the compound", "about": "These values are gathered from the members' own records, and the series may have further members that aren't given here. A pair of members is compared in the methods that have both. The methods disagree on it if two put it in opposite orders, each by more than any stated margin, and it's otherwise too close to tell if one is within that margin. Signs are counted likewise. A percentage is null where the mean size is within the margin. Agreement between methods doesn't show that they're right.", "quantities": [{"quantity": "Al 2p3/2 binding energy from the clean face's vacuum level, in eV", "methods_and_checks": ["Plane-wave PAW DFT in VASP 6.6.1, as the difference of total energies with and without a core hole, corrected on a surface for the hole's periodic images. Each functional takes the same structure, which r²SCAN+rVV10 in our DFT code relaxed, mostly from a learned potential's proposal. Each element's binding energies are tied to one measured line, so the functionals' agreement on their size shows little, and it's their changes between members that test them. The runs have a frozen core, and on our test molecules r²SCAN's 2p shifts of Al, Si, P and S were on average 6 to 7% larger than all-electron PySCF's, by up to 0.6 eV, and some metals' were off by as large a share or more. A small shift whose initial- and final-state parts nearly cancel can be off by a larger one. A member with unlike atoms of an element gives the sort that its note names. Unless the quantity names an element, that atom can be of another element from one member to the next, as the one that binds comes first. Outside metals each face has its own zero, its vacuum level, so a change of binding energy between faces includes that of their potentials, and spectra wouldn't show it as it stands. Members can differ in their site and coverage, and their own records have the known errors."], "members": [{"member": "bare AlN(10-10)", "note": "2p3/2 of Al in AlMe2Cl, bonded to 2 C and Cl, and to N of the surface; its sort is unchecked against measurements", "r²SCAN": 79.53, "HSE06": 79.52, "PBEsol": 79.36}, {"member": "bare GaN(10-10)", "note": "2p3/2 of Al in AlMe2Cl, bonded to 2 C and Cl, and to N of the surface; its sort is unchecked against measurements", "r²SCAN": 77.92, "HSE06": 77.83, "PBEsol": 77.82}], "agreement": {"margin": 0.1, "all methods": {"on_each_member's_sign": {"agree": 2, "disagree": 0}, "on_each_pair's_order": {"agree": 1, "disagree": 0}}, "HSE06 against r²SCAN": {"on_each_member's_sign": {"agree": 2, "disagree": 0}, "on_each_pair's_order": {"agree": 1, "disagree": 0}, "mean_difference": -0.05, "mean_absolute_difference_as_percent_of_the_mean_size": 0.1, "mean_absolute_difference_in_changes_between_members_as_percent_of_their_mean_size": 5.0}, "PBEsol against r²SCAN": {"on_each_member's_sign": {"agree": 2, "disagree": 0}, "on_each_pair's_order": {"agree": 1, "disagree": 0}, "mean_difference": -0.135, "mean_absolute_difference_as_percent_of_the_mean_size": 0.2, "mean_absolute_difference_in_changes_between_members_as_percent_of_their_mean_size": 4.3}}}, {"quantity": "shift from free AlMe2Cl's Al bonded to 2 C and Cl, in eV", "methods_and_checks": ["Plane-wave PAW DFT in VASP 6.6.1, as the difference of total energies with and without a core hole, corrected on a surface for the hole's periodic images. Each functional takes the same structure, which r²SCAN+rVV10 in our DFT code relaxed, mostly from a learned potential's proposal. Each element's binding energies are tied to one measured line, so the functionals' agreement on their size shows little, and it's their changes between members that test them. The runs have a frozen core, and on our test molecules r²SCAN's 2p shifts of Al, Si, P and S were on average 6 to 7% larger than all-electron PySCF's, by up to 0.6 eV, and some metals' were off by as large a share or more. A small shift whose initial- and final-state parts nearly cancel can be off by a larger one. A member with unlike atoms of an element gives the sort that its note names. Unless the quantity names an element, that atom can be of another element from one member to the next, as the one that binds comes first. Outside metals each face has its own zero, its vacuum level, so a change of binding energy between faces includes that of their potentials, and spectra wouldn't show it as it stands. Members can differ in their site and coverage, and their own records have the known errors."], "members": [{"member": "bare AlN(10-10)", "note": "2p3/2 of Al in AlMe2Cl, bonded to 2 C and Cl, and to N of the surface; counted from free AlMe2Cl's Al bonded to 2 C and Cl; its sort is unchecked against measurements", "r²SCAN": -0.92, "HSE06": -0.92, "PBEsol": -1.01}, {"member": "bare GaN(10-10)", "note": "2p3/2 of Al in AlMe2Cl, bonded to 2 C and Cl, and to N of the surface; counted from free AlMe2Cl's Al bonded to 2 C and Cl; its sort is unchecked against measurements", "r²SCAN": -2.54, "HSE06": -2.6, "PBEsol": -2.55}], "agreement": {"margin": 0.1, "all methods": {"on_each_member's_sign": {"agree": 2, "disagree": 0}, "on_each_pair's_order": {"agree": 1, "disagree": 0}}, "HSE06 against r²SCAN": {"on_each_member's_sign": {"agree": 2, "disagree": 0}, "on_each_pair's_order": {"agree": 1, "disagree": 0}, "mean_difference": -0.03, "mean_absolute_difference_as_percent_of_the_mean_size": 1.7, "mean_absolute_difference_in_changes_between_members_as_percent_of_their_mean_size": 3.7}, "PBEsol against r²SCAN": {"on_each_member's_sign": {"agree": 2, "disagree": 0}, "on_each_pair's_order": {"agree": 1, "disagree": 0}, "mean_difference": -0.05, "mean_absolute_difference_as_percent_of_the_mean_size": 2.9, "mean_absolute_difference_in_changes_between_members_as_percent_of_their_mean_size": 4.9}}}, {"quantity": "Cl 2p3/2 binding energy from the clean face's vacuum level, in eV", "methods_and_checks": ["Plane-wave PAW DFT in VASP 6.6.1, as the difference of total energies with and without a core hole, corrected on a surface for the hole's periodic images. Each functional takes the same structure, which r²SCAN+rVV10 in our DFT code relaxed, mostly from a learned potential's proposal. Each element's binding energies are tied to one measured line, so the functionals' agreement on their size shows little, and it's their changes between members that test them. The runs have a frozen core, and on our test molecules r²SCAN's 2p shifts of Al, Si, P and S were on average 6 to 7% larger than all-electron PySCF's, by up to 0.6 eV, and some metals' were off by as large a share or more. A small shift whose initial- and final-state parts nearly cancel can be off by a larger one. A member with unlike atoms of an element gives the sort that its note names. Unless the quantity names an element, that atom can be of another element from one member to the next, as the one that binds comes first. Outside metals each face has its own zero, its vacuum level, so a change of binding energy between faces includes that of their potentials, and spectra wouldn't show it as it stands. Members can differ in their site and coverage, and their own records have the known errors."], "members": [{"member": "bare AlN(10-10)", "note": "2p3/2 of Cl in AlMe2Cl, bonded to Al, and to Al of the surface; its sort is unchecked against measurements", "r²SCAN": 204.83, "HSE06": 204.76, "PBEsol": 204.79}, {"member": "bare GaN(10-10)", "note": "2p3/2 of Cl in AlMe2Cl, bonded to Al, and to Ga of the surface; its sort is unchecked against measurements", "r²SCAN": 204.39, "HSE06": 204.34, "PBEsol": 204.37}], "agreement": {"margin": 0.1, "all methods": {"on_each_member's_sign": {"agree": 2, "disagree": 0}, "on_each_pair's_order": {"agree": 1, "disagree": 0}}, "HSE06 against r²SCAN": {"on_each_member's_sign": {"agree": 2, "disagree": 0}, "on_each_pair's_order": {"agree": 1, "disagree": 0}, "mean_difference": -0.06, "mean_absolute_difference_as_percent_of_the_mean_size": 0.0, "mean_absolute_difference_in_changes_between_members_as_percent_of_their_mean_size": 4.5}, "PBEsol against r²SCAN": {"on_each_member's_sign": {"agree": 2, "disagree": 0}, "on_each_pair's_order": {"agree": 1, "disagree": 0}, "mean_difference": -0.03, "mean_absolute_difference_as_percent_of_the_mean_size": 0.0, "mean_absolute_difference_in_changes_between_members_as_percent_of_their_mean_size": 4.5}}}, {"quantity": "shift from free AlMe2Cl's Cl bonded to Al, in eV", "methods_and_checks": ["Plane-wave PAW DFT in VASP 6.6.1, as the difference of total energies with and without a core hole, corrected on a surface for the hole's periodic images. Each functional takes the same structure, which r²SCAN+rVV10 in our DFT code relaxed, mostly from a learned potential's proposal. Each element's binding energies are tied to one measured line, so the functionals' agreement on their size shows little, and it's their changes between members that test them. The runs have a frozen core, and on our test molecules r²SCAN's 2p shifts of Al, Si, P and S were on average 6 to 7% larger than all-electron PySCF's, by up to 0.6 eV, and some metals' were off by as large a share or more. A small shift whose initial- and final-state parts nearly cancel can be off by a larger one. A member with unlike atoms of an element gives the sort that its note names. Unless the quantity names an element, that atom can be of another element from one member to the next, as the one that binds comes first. Outside metals each face has its own zero, its vacuum level, so a change of binding energy between faces includes that of their potentials, and spectra wouldn't show it as it stands. Members can differ in their site and coverage, and their own records have the known errors."], "members": [{"member": "bare AlN(10-10)", "note": "2p3/2 of Cl in AlMe2Cl, bonded to Al, and to Al of the surface; counted from free AlMe2Cl's Cl bonded to Al; its sort is unchecked against measurements", "r²SCAN": -0.53, "HSE06": -0.56, "PBEsol": -0.58}, {"member": "bare GaN(10-10)", "note": "2p3/2 of Cl in AlMe2Cl, bonded to Al, and to Ga of the surface; counted from free AlMe2Cl's Cl bonded to Al; its sort is unchecked against measurements", "r²SCAN": -0.97, "HSE06": -0.99, "PBEsol": -1.0}], "agreement": {"margin": 0.1, "all methods": {"on_each_member's_sign": {"agree": 2, "disagree": 0}, "on_each_pair's_order": {"agree": 1, "disagree": 0}}, "HSE06 against r²SCAN": {"on_each_member's_sign": {"agree": 2, "disagree": 0}, "on_each_pair's_order": {"agree": 1, "disagree": 0}, "mean_difference": -0.025, "mean_absolute_difference_as_percent_of_the_mean_size": 3.3, "mean_absolute_difference_in_changes_between_members_as_percent_of_their_mean_size": 2.3}, "PBEsol against r²SCAN": {"on_each_member's_sign": {"agree": 2, "disagree": 0}, "on_each_pair's_order": {"agree": 1, "disagree": 0}, "mean_difference": -0.04, "mean_absolute_difference_as_percent_of_the_mean_size": 5.3, "mean_absolute_difference_in_changes_between_members_as_percent_of_their_mean_size": 4.5}}}, {"quantity": "C 1s binding energy from the clean face's vacuum level, in eV", "methods_and_checks": ["Plane-wave PAW DFT in VASP 6.6.1, as the difference of total energies with and without a core hole, corrected on a surface for the hole's periodic images. Each functional takes the same structure, which r²SCAN+rVV10 in our DFT code relaxed, mostly from a learned potential's proposal. Each element's binding energies are tied to one measured line, so the functionals' agreement on their size shows little, and it's their changes between members that test them. The runs have a frozen core, and on our test molecules r²SCAN's 2p shifts of Al, Si, P and S were on average 6 to 7% larger than all-electron PySCF's, by up to 0.6 eV, and some metals' were off by as large a share or more. A small shift whose initial- and final-state parts nearly cancel can be off by a larger one. A member with unlike atoms of an element gives the sort that its note names. Unless the quantity names an element, that atom can be of another element from one member to the next, as the one that binds comes first. Outside metals each face has its own zero, its vacuum level, so a change of binding energy between faces includes that of their potentials, and spectra wouldn't show it as it stands. Members can differ in their site and coverage, and their own records have the known errors."], "members": [{"member": "bare AlN(10-10)", "note": "1s of C in AlMe2Cl, bonded to 3 H and Al, and to Al of the surface; its sort is unchecked against measurements", "r²SCAN": 289.3, "HSE06": 289.3, "PBEsol": 289.35}, {"member": "bare GaN(10-10)", "note": "1s of C in AlMe2Cl, bonded to 3 H and Al; its sort is unchecked against measurements", "r²SCAN": 287.82, "HSE06": 287.84, "PBEsol": 287.9}], "agreement": {"margin": 0.1, "all methods": {"on_each_member's_sign": {"agree": 2, "disagree": 0}, "on_each_pair's_order": {"agree": 1, "disagree": 0}}, "HSE06 against r²SCAN": {"on_each_member's_sign": {"agree": 2, "disagree": 0}, "on_each_pair's_order": {"agree": 1, "disagree": 0}, "mean_difference": 0.01, "mean_absolute_difference_as_percent_of_the_mean_size": 0.0, "mean_absolute_difference_in_changes_between_members_as_percent_of_their_mean_size": 1.4}, "PBEsol against r²SCAN": {"on_each_member's_sign": {"agree": 2, "disagree": 0}, "on_each_pair's_order": {"agree": 1, "disagree": 0}, "mean_difference": 0.065, "mean_absolute_difference_as_percent_of_the_mean_size": 0.0, "mean_absolute_difference_in_changes_between_members_as_percent_of_their_mean_size": 2.0}}}, {"quantity": "shift from free AlMe2Cl's C bonded to 3 H and Al, in eV", "methods_and_checks": ["Plane-wave PAW DFT in VASP 6.6.1, as the difference of total energies with and without a core hole, corrected on a surface for the hole's periodic images. Each functional takes the same structure, which r²SCAN+rVV10 in our DFT code relaxed, mostly from a learned potential's proposal. Each element's binding energies are tied to one measured line, so the functionals' agreement on their size shows little, and it's their changes between members that test them. The runs have a frozen core, and on our test molecules r²SCAN's 2p shifts of Al, Si, P and S were on average 6 to 7% larger than all-electron PySCF's, by up to 0.6 eV, and some metals' were off by as large a share or more. A small shift whose initial- and final-state parts nearly cancel can be off by a larger one. A member with unlike atoms of an element gives the sort that its note names. Unless the quantity names an element, that atom can be of another element from one member to the next, as the one that binds comes first. Outside metals each face has its own zero, its vacuum level, so a change of binding energy between faces includes that of their potentials, and spectra wouldn't show it as it stands. Members can differ in their site and coverage, and their own records have the known errors."], "members": [{"member": "bare AlN(10-10)", "note": "1s of C in AlMe2Cl, bonded to 3 H and Al, and to Al of the surface; counted from free AlMe2Cl's C bonded to 3 H and Al; its sort is unchecked against measurements", "r²SCAN": -0.6, "HSE06": -0.64, "PBEsol": -0.65}, {"member": "bare GaN(10-10)", "note": "1s of C in AlMe2Cl, bonded to 3 H and Al; counted from free AlMe2Cl's C bonded to 3 H and Al; its sort is unchecked against measurements", "r²SCAN": -2.08, "HSE06": -2.1, "PBEsol": -2.1}], "agreement": {"margin": 0.1, "all methods": {"on_each_member's_sign": {"agree": 2, "disagree": 0}, "on_each_pair's_order": {"agree": 1, "disagree": 0}}, "HSE06 against r²SCAN": {"on_each_member's_sign": {"agree": 2, "disagree": 0}, "on_each_pair's_order": {"agree": 1, "disagree": 0}, "mean_difference": -0.03, "mean_absolute_difference_as_percent_of_the_mean_size": 2.2, "mean_absolute_difference_in_changes_between_members_as_percent_of_their_mean_size": 1.4}, "PBEsol against r²SCAN": {"on_each_member's_sign": {"agree": 2, "disagree": 0}, "on_each_pair's_order": {"agree": 1, "disagree": 0}, "mean_difference": -0.035, "mean_absolute_difference_as_percent_of_the_mean_size": 2.6, "mean_absolute_difference_in_changes_between_members_as_percent_of_their_mean_size": 2.0}}}, {"quantity": "shift from the substrate's own line, of a surface atom that the species has changed, in eV", "methods_and_checks": ["Plane-wave PAW DFT in VASP 6.6.1, as the difference of total energies with and without a core hole, corrected on a surface for the hole's periodic images. Each functional takes the same structure, which r²SCAN+rVV10 in our DFT code relaxed, mostly from a learned potential's proposal. Each element's binding energies are tied to one measured line, so the functionals' agreement on their size shows little, and it's their changes between members that test them. The runs have a frozen core, and on our test molecules r²SCAN's 2p shifts of Al, Si, P and S were on average 6 to 7% larger than all-electron PySCF's, by up to 0.6 eV, and some metals' were off by as large a share or more. A small shift whose initial- and final-state parts nearly cancel can be off by a larger one. A member with unlike atoms of an element gives the sort that its note names. Unless the quantity names an element, that atom can be of another element from one member to the next, as the one that binds comes first. Outside metals each face has its own zero, its vacuum level, so a change of binding energy between faces includes that of their potentials, and spectra wouldn't show it as it stands. Members can differ in their site and coverage, and their own records have the known errors."], "members": [{"member": "bare AlN(10-10)", "note": "2p3/2 of surface Al bonded to 3 N, and to C of the species; its sort is unchecked against measurements", "r²SCAN": 0.78, "HSE06": 0.8, "PBEsol": 0.72}, {"member": "bare GaN(10-10)", "note": "2p3/2 of surface Ga bonded to 3 N, and to Cl of the species; its sort is unchecked against measurements", "r²SCAN": 0.84, "HSE06": 0.89, "PBEsol": 0.77}], "agreement": {"margin": 0.1, "all methods": {"on_each_member's_sign": {"agree": 2, "disagree": 0}, "on_each_pair's_order": {"agree": 0, "disagree": 0, "too_close_to_tell": 1}}, "HSE06 against r²SCAN": {"on_each_member's_sign": {"agree": 2, "disagree": 0}, "on_each_pair's_order": {"agree": 0, "disagree": 0, "too_close_to_tell": 1}, "mean_difference": 0.035, "mean_absolute_difference_as_percent_of_the_mean_size": 4.3, "mean_absolute_difference_in_changes_between_members_as_percent_of_their_mean_size": null}, "PBEsol against r²SCAN": {"on_each_member's_sign": {"agree": 2, "disagree": 0}, "on_each_pair's_order": {"agree": 0, "disagree": 0, "too_close_to_tell": 1}, "mean_difference": -0.065, "mean_absolute_difference_as_percent_of_the_mean_size": 8.0, "mean_absolute_difference_in_changes_between_members_as_percent_of_their_mean_size": null}}}]}